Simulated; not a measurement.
{"formula": "C12H16Cu2N8", "space_group": "Fdd2", "property": "band gap", "method": {"name": "HSE06, without phonons or spin–orbit coupling, but for the values that name the coupling", "program": "dft", "known_error": "In our tests on crystals other than halides to which it gave 4 to 6 eV, HSE06 missed 14 measured band gaps by 0.4 eV on average, nearly always too narrow, and 28 edges of absorption by as much, either way."}, "notes": ["HSE06's band edges were sought on its k-mesh, at points where the ground state's bands lie at or near their edges, and where its own levels pointed to a narrower gap. So a place that symmetry doesn't fix is usually taken from those bands, and is only rough.", "Coordinates of k are in the reciprocal axes of the conventional cell."], "caution": "The crystal's structure or ground state is in some doubt; see the notes after the results.", "structure": {"cell": {"a": 15.59, "b": 24.764, "c": 7.588}, "sites": [["Cu", "16b", 0.0838, 0.1706, 0.012], ["C", "16b", 0.0033, 0.2553, 0.7886], ["C", "16b", 0.0149, 0.4233, 0.8045], ["C", "16b", 0.0391, 0.4814, 0.7633], ["C", "16b", 0.0626, 0.3915, 0.3266], ["C", "16b", 0.0905, 0.3858, 0.7791], ["C", "16b", 0.107, 0.2938, 0.9155], ["N", "16b", 0.0008, 0.3053, 0.7281], ["N", "16b", 0.0008, 0.3691, 0.375], ["N", "16b", 0.0678, 0.2462, 0.9036], ["N", "16b", 0.0676, 0.3296, 0.8112], ["H", "16b", 0.0075, 0.0795, 0.441], ["H", "16b", 0.0376, 0.0894, 0.218], ["H", "16b", 0.0416, 0.2756, 0.2498], ["H", "16b", 0.0707, 0.4833, 0.6345], ["H", "16b", 0.086, 0.4955, 0.8603], ["H", "16b", 0.0879, 0.0541, 0.7455], ["H", "16b", 0.1146, 0.389, 0.6444], ["H", "16b", 0.1076, 0.145, 0.6213]], "relaxed_in": "r²SCAN+rVV10", "starting_structure": "a measured one from the Crystallography Open Database"}, "values": {"band_gap_eV": 4.26, "gap_type": "indirect", "valence_top_at": "near k = (0.33, 1, 0.41)", "conduction_bottom_at": "zone-boundary point k = (0, 1, 0)", "least_direct_gap_eV": 4.33, "least_direct_gap_at": "near k = (0.33, 1, 0.19)", "band_gap_with_spin_orbit_eV": 4.25}, "ground_state": {"method": "r²SCAN+rVV10", "program": "dft", "energy_above_hull_meV_per_atom": 201, "band_gap_eV": 2.88, "magnetic_order": "none"}, "notes_on_the_results": {"notes": ["The gap with spin–orbit coupling is HSE06's, less the 0.01 eV that the coupling takes from the gap in r²SCAN on this structure.", "The remaining notes are on the crystal's structure and ground state.", "Its volume ends 6% smaller than in the measured structure from which it began."]}, "run_times": {"this_property": ["HSE06 single point with band energies (76 atoms, 12 k-points, bands at 5 k-points): 57 s on 32 vCPUs (AMD EPYC).", "r²SCAN single point (76 atoms, 12 k-points): 28 s on 4 vCPUs (AMD EPYC).", "r²SCAN single point (76 atoms, 75 k-points): 22 s on 16 vCPUs (AMD EPYC).", "r²SCAN single point with band energies, 2 runs (76 atoms, 12 k-points): 26 s (bands at 33 k-points) and 41 s (bands at 46 k-points) on 16 vCPUs (AMD EPYC).", "r²SCAN+SOC single point with band energies (76 atoms, 12 k-points, with a search for the band edges over many further k-points): 2.7 min on 16 vCPUs (AMD EPYC).", "Together these used 1.7 vCPU-hours.", "Of these, the runs added for a study of the band edges with spin–orbit coupling (methods run: r²SCAN, r²SCAN+SOC) used 69 vCPU-minutes.", "A calculation may also rest on runs that weren't added for it."]}}